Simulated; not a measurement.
{"formula": "Sc4Ag3In2", "space_group": "C2/m", "property": "orbital make-up of the electronic states", "method": {"name": "r²SCAN, with Löwdin's projections of the states", "program": "our DFT code", "known_error": "In our tests on 61 crystals, our DFT code and VASP agreed within 0.05 eV on a centre and 1 point on a share nine times in ten, but another choice of orbitals often changes a share by 10 to 60% of itself, and typically moves a centre by 0.1 eV, or by 0.3 for an early metal's d and 0.7 for a metal's p."}, "notes": ["Our DFT code projects the states on free atoms' orbitals, made orthogonal by Löwdin's method, and our own script averages over energy, so counts and shares are approximate.", "A shell's centre is the mean energy of the middle 80% of its filled states, over all its element's atoms, and its marks are the means around their 10% and 90% points. Its count includes its share of the bonds, so a formally empty shell has one too.", "Energies are from the Fermi level, and states are counted down to −12 eV, or −17 for Sc 3d, In 5s and In 5p. A shell may have gaps between its marks, so its centre is a mean and needn't be a level. Weight in a distant band can pull a mark far out, and the centre too.", "Densities of states are of both spins, and are converged to about 5%, except beside narrow peaks and in dips. Those at the Fermi level are averaged over about 0.1 eV, so beside a steep edge they take in its tail.", "The rest of the states lies in shells that aren't named, such as most elements' outer s, or in no orbital, as between the atoms. Most metals' empty p shells aren't projected on, so their neighbours' counts and shares take in part of that weight.", "The d shell of Sc is wide enough to take in part of the neighbours' states, so its weight in the filled states and at the Fermi level can be too high.", "These states are calculated without spin–orbit coupling, which would split In 5p."], "structure": {"cell": {"a": 9.643, "b": 4.554, "c": 8.974, "beta": 110.38}, "sites": [["Sc", "4i", 0.0336, 0, 0.3419], ["Sc", "4i", 0.3445, 0, 0.1131], ["Ag", "2a", 0, 0, 0], ["Ag", "4i", 0.3495, 0, 0.4416], ["In", "4i", 0.3047, 0, 0.7552]], "relaxed_in": "r²SCAN", "starting_structure": "a calculated one from the Alexandria database"}, "values": {"filled_shells": {"Sc 3d": {"electrons_per_atom": 1.9, "centre_eV": -1.6, "lower_mark_eV": -5.1, "upper_mark_eV": -0.2}, "Ag 4d": {"electrons_per_atom": 9.7, "centre_eV": -5.28, "lower_mark_eV": -6.1, "upper_mark_eV": -4.5}, "In 5s": {"electrons_per_atom": 1.3, "centre_eV": -6.02, "lower_mark_eV": -7.5, "upper_mark_eV": -2.7}, "In 5p": {"electrons_per_atom": 2.9, "centre_eV": -2.33, "lower_mark_eV": -5.3, "upper_mark_eV": -0.6}}, "states_at_the_fermi_level_per_eV_per_atom": 0.57, "mean_states_per_eV_per_atom_in_ranges_from_the_fermi_level": {"−1.5 to 0 eV": 0.59, "−0.3 to 0 eV": 0.66, "0 to 0.3 eV": 0.87, "0 to 1.5 eV": 0.89}, "shares_at_the_fermi_level_percent": {"Sc 3d": 74, "In 5p": 10, "Ag 4d": 3, "In 5s": 1, "the rest": 12}, "states_at_the_fermi_level_per_eV_per_atom_of_its_element": {"Sc 3d": 0.95, "Ag 4d": 0.052, "In 5s": 0.015, "In 5p": 0.26}}, "ground_state": {"method": "r²SCAN", "program": "our DFT code", "energy_above_hull_meV_per_atom": 80, "magnetic_order": "none"}, "notes_on_the_results": {"notes": ["Within 1.5 eV of the Fermi level the density of states, per eV and atom and averaged over about 0.1 eV, is highest (1.09) at +0.30 eV. Within 1.5 eV of the Fermi level it is lowest (0.45) at −0.65 eV."]}, "run_times": {"this_property": ["Our DFT code, r²SCAN single point with density of states (9 atoms, 9×9×9 k-mesh, 17×17×17 k-mesh for the density of states): 69 s on 16 vCPUs (AMD EPYC)."]}}